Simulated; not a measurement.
{"formula": "Rb3LiPu2S6", "space_group": "C2/m", "property": "relaxed structure and formation energy", "method": {"name": "r²SCAN+rVV10", "program": "dft", "known_error": "On compounds of Pa to Cm in our tests, with or without rVV10, it missed over 50 measured formation enthalpies by 0.07 to 0.08 eV per atom and 147 volumes by 2.2% on average."}, "notes": ["A learned potential took the relaxation's first steps, and DFT finished it. No distortion of lower symmetry was looked for, except any that an order of spins or orbitals brings, so the crystal may be unstable against one.", "The values with spin–orbit coupling rest on a further run, with no atom moved and the spins started along c. All the others leave it out. With Pa to Cm we haven't tested the coupling's effect on the formation energy against measurement, and it can differ much between functionals and between programs.", "The hull is built from a list of measured and predicted phases of these elements, in the same method. Most of those were relaxed by a learned potential and then loosely by DFT, which in a few left the potential's cell as it was.", "In our tests the cohesive energies of Th to Cm missed by up to 1 eV per atom.", "The density takes Pu's mass number as 244.", "A label such as Rb1 counts that element's sites, in the structure's order.", "Our list of phases has no other structure of this formula, so none was compared.", "A partly filled 5f shell has several states in r²SCAN, and a calculation can end in one that is up to 0.1 eV per atom above the lowest, with another gap and another ranking of the magnetic orders.", "The moments on plutonium are the spins alone, without the orbital moment, which opposes the spin and is usually as large or larger. The real moments on plutonium, and their order, may be quite different, or they may vanish. With five 5f electrons plutonium's real moment is about 1 μB at most, and with six it is zero, so a larger spin here doesn't mean a larger real moment.", "Plutonium has no stable isotope, so this crystal is radioactive.", "r²SCAN+rVV10 can choose the wrong magnetic order, or give one to a crystal that really has none."], "caution": "Some of these results are doubtful; see the notes after them.", "structure": {"cell": {"a": 6.961, "b": 12.272, "c": 7.889, "beta": 107.33}, "sites": [["Rb", "2a", 0, 0, 0], ["Rb", "4g", 0, 0.343, 0], ["Li", "2d", 0, 0.5, 0.5], ["Pu", "4h", 0, 0.1669, 0.5], ["S", "4i", 0.2164, 0, 0.6861], ["S", "8j", 0.239, 0.3241, 0.6938]], "relaxed_in": "r²SCAN+rVV10", "before_relaxation": {"source": "a calculated one from the Alexandria database", "space_group": "C2/m", "cell": {"a": 7.058, "b": 12.241, "c": 7.932, "beta": 107.08}, "sites": [["Rb", "2a", 0, 0, 0], ["Rb", "4g", 0, 0.3411, 0], ["Li", "2d", 0, 0.5, 0.5], ["Pu", "4h", 0, 0.1671, 0.5], ["S", "4i", 0.2131, 0, 0.6845], ["S", "8j", 0.2385, 0.3242, 0.6891]]}}, "values": {"formation_energy_eV_per_atom": -1.692, "energy_above_hull_meV_per_atom": 17, "cohesive_energy_eV_per_atom": 4.19, "band_gap_eV": 0.59, "gap_is_direct": false, "least_direct_gap_eV": 0.63, "density_g_per_cm3": 4.87, "volume_Å3_per_atom": 26.81, "magnetic_order": "ferromagnetic", "kind_of_order_is_decided_in_this_method": false, "net_moment_μB_per_formula_unit": 8.0, "formation_energy_with_spin_orbit_eV_per_atom": -1.707, "band_gap_with_spin_orbit_eV": 0.49, "dimensions_of_bonding": 3, "is_polar": false, "nearest_neighbours_Å": {"Pu–S": 2.7, "Li–S": 2.79, "Rb–S": 3.26}, "neighbours": {"Rb1": "6 S (2 at 3.26 and 4 at 3.34 Å) [RbS₆ octahedron, angles 74 to 106°]", "Rb2": "6 S (2 at 3.28, 2 at 3.29 and 2 at 3.32 Å) [RbS₆ octahedron, angles 73 to 108°]", "Li": "6 S (2 at 2.79 and 4 at 2.87 Å) [LiS₆ octahedron, angles 83 to 97°]", "Pu": "6 S at 2.70 Å [PuS₆ octahedron, angles 81 to 95°]", "S1": "2 Pu at 2.70 Å, 1 Li at 2.79 Å and 3 Rb (1 at 3.26 and 2 at 3.29 Å)", "S2": "2 Pu at 2.70 Å, 1 Li at 2.87 Å and 3 Rb (1 at 3.28, 1 at 3.32 and 1 at 3.34 Å)"}, "shortest_distances_of_other_pairs_Å": {"Rb–Rb": 3.85}, "lowest_mixture_of_other_formulas": [{"formula": "Rb2Li2PuS4", "space_group": "C2/m", "share_of_atoms": 0.375, "formation_energy_eV_per_atom": -1.662, "structure_is_from": "Alexandria"}, {"formula": "Rb2PuS3", "space_group": "C2/m", "share_of_atoms": 0.333, "formation_energy_eV_per_atom": -1.693, "structure_is_from": "Alexandria"}, {"formula": "RbPuS2", "space_group": "R-3m", "share_of_atoms": 0.167, "formation_energy_eV_per_atom": -1.953, "structure_is_by_analogy": true}, {"formula": "RbPu2S6", "space_group": "Immm", "share_of_atoms": 0.125, "formation_energy_eV_per_atom": -1.566, "structure_is_by_analogy": true}], "energy_above_that_mixture_meV_per_atom": 17}, "notes_on_the_results": {"notes": ["Through its 6 S, Li shares edges with 6 Pu. Through its 6 S, Pu shares edges with 3 Li and 3 Pu. That count leaves out Rb.", "The formation energy is relative to bcc Rb, bcc Li, distorted δ-Pu (not its usual form, antiferromagnetic in r²SCAN+rVV10, unlike the real metal) and orthorhombic S₈.", "The magnetic order is undecided, since the lowest states are too close to rank with confidence.", "The band gap is indirect, from the zone-boundary point k = (0, 1, 0) to the zone-boundary point k = (0, 0, 0.5). Both edges of the gap belong to the majority spin. The least direct gap within one spin lies at the zone-boundary point k = (0, 1, 0). r²SCAN puts the filled 5f levels of plutonium too high and the empty ones too low, so the real gap may be much wider than r²SCAN's. Here k is in the reciprocal axes of the conventional cell.", "Spin–orbit coupling changes the gap by at most a third, and on average narrows the direct gaps by under a third of the least one, so the bands are taken not to be inverted by it."]}, "run_times": {"relaxation_and_ground_state": ["The learned potential PET-OMat, first guess at the structure, which DFT may not use (12 atoms): 10 s on 4 vCPUs (Intel Xeon).", "r²SCAN+rVV10 single point (12 atoms, 30 k-points, spin-polarised): 2.6 min on 4 vCPUs (Intel Xeon).", "r²SCAN+rVV10 single point, 15 runs (spin-polarised): from 28 s (12 atoms, 80 k-points, light settings) to 23 min (48 atoms, 20 k-points, light settings) on 16 vCPUs, summing to 41 min.", "r²SCAN+rVV10 relaxation, 4 runs (spin-polarised): from 2.2 min (12 atoms, 160 k-points, 2 steps) to 4.7 min (24 atoms, 80 k-points, 2 steps) on 16 vCPUs (Intel Xeon), summing to 13 min.", "r²SCAN+rVV10 single point with band energies, 3 runs (12 atoms, spin-polarised): from 61 s (36 k-points, bands at 18 k-points) to 2.1 min (160 k-points, bands at 130 k-points) on 16 vCPUs (Intel Xeon), summing to 5.2 min.", "r²SCAN+rVV10+SOC single point with band energies, 2 runs (12 atoms, 36 k-points): 3.8 min (bands at 18 k-points) and 8.9 min (with a search for the band edges over many further k-points) on 16 vCPUs (Intel Xeon).", "Together these used 19 vCPU-hours."]}}